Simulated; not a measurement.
{"material": "amorphous Si₆₀La₂₄Al₁₆ oxide", "nominal_atomic_percent": {"Al": 5.71, "La": 8.57, "O": 64.29, "Si": 21.43}, "how_its_cells_were_made": "The learned potential PET-MAD-S 1.6 cooled 6 melts of about 98 atoms (starting temperature 3800 to 4400 K) at 84 to 96 K/ps, with its pressure corrected to DFT's, to 45% of their starting temperature, and then to 300 K in a few ps. VASP, in r²SCAN+rVV10 without spin, then relaxed each glass's atoms and volume at 0 K. Springs kept the hot anions from pairing. So fast a quench leaves more disorder than a real glass has, and the composition may really crystallise or unmix.", "cell": "Number 1 of 6. One cell's values scatter about the glass's.", "atoms_in_the_cell": {"Al": 6, "La": 8, "O": 63, "Si": 21}, "structure": {"method": "A learned potential's quench, last relaxed in r²SCAN+rVV10 by our DFT code.", "cubic_cell_side_angstrom": 11.38, "positions_angstrom": {"Al": [[6.81, 6.32, 2.83], [9.98, 7.85, 9.58], [0.87, 7.63, 5.85], [9.38, 8.8, 6.09], [0.13, 5.06, 4.53], [1.6, 3.34, 2.65]], "La": [[4.64, 0.03, 8.28], [0.8, 10.07, 8.19], [7.43, 5.89, 10.92], [7.5, 2.57, 3.08], [11.29, 4.59, 7.73], [2.4, 6.9, 2.24], [2.9, 10.47, 0.39], [8.8, 1.52, 7.37]], "O": [[6.4, 5.08, 1.59], [5.9, 5.21, 6.22], [1.44, 4.93, 3.4], [8.03, 7.09, 1.85], [10.9, 3.62, 5.4], [3.74, 5.16, 1.64], [1.5, 5.92, 11.34], [5.16, 4.16, 10.93], [9.4, 6.42, 8.7], [9.47, 0.13, 10.15], [7.42, 9.79, 10.54], [9.16, 10.55, 6.04], [5.23, 2.87, 1.89], [1.51, 3.43, 0.93], [5.5, 9.98, 3.93], [4.63, 7.19, 7.53], [8.5, 0.98, 1.89], [11.11, 0.82, 7.61], [9.92, 10.74, 3.42], [9.25, 7.61, 11.12], [9.41, 8.28, 4.43], [10.8, 11.22, 1.05], [9.46, 9.35, 8.88], [10.57, 7.89, 2.01], [2.2, 8.26, 0.13], [0.13, 2.46, 3.14], [4.52, 2.12, 9.27], [5.35, 1.28, 3.76], [3.53, 8.97, 2.38], [2.3, 8.06, 6.68], [9.7, 1.45, 4.89], [0.33, 7.83, 9.67], [10.25, 5.9, 3.73], [0.6, 5.92, 6.01], [3.77, 0.63, 1.68], [0.97, 1.39, 5.43], [0.7, 7.8, 4.09], [7.55, 11.32, 8.43], [4.86, 10.21, 10.5], [8.11, 7.9, 6.87], [0.83, 11.18, 10.32], [9.56, 3.16, 8.84], [5.53, 7.45, 3.13], [8.51, 5.26, 6.53], [8.73, 9.67, 1.42], [3.2, 9.39, 8.6], [7.52, 0.28, 4.37], [6.86, 6.09, 8.42], [1.36, 2.97, 7.57], [3.01, 2.59, 3.31], [5.54, 0.08, 6.17], [2.31, 0.41, 7.51], [8.92, 4.08, 11.27], [0.04, 4.3, 10.19], [5.96, 7.66, 10.87], [7.32, 5.14, 4.04], [2.61, 6.87, 9.12], [11.01, 8.54, 6.69], [2.67, 3.94, 10.01], [5.91, 9.5, 1.38], [10.77, 2.05, 11.02], [7.5, 3.04, 5.54], [4.63, 4.67, 8.46]], "Si": [[11.18, 2.19, 4.66], [3.23, 7.9, 7.98], [10.04, 3.35, 10.4], [4.2, 1.78, 2.66], [1.16, 1.47, 7.07], [5.13, 8.97, 2.71], [9.43, 11.05, 1.89], [8.41, 10.46, 9.49], [9.13, 8.12, 1.28], [9.09, 11.32, 4.65], [10.52, 7.48, 3.6], [4.22, 3.63, 9.65], [1.67, 7.26, 10.39], [5.89, 11.36, 4.64], [10.87, 0.45, 10.93], [7.3, 4.64, 5.58], [1.47, 4.31, 11.02], [5.0, 4.34, 1.18], [6.0, 9.24, 11.14], [5.42, 5.79, 7.65], [8.23, 6.49, 7.58]]}}, "density": {"method": "The volume that VASP's r²SCAN+rVV10 gave after the learned potential's quench.", "known_error": "It was 4% from the measured density (root mean square) in 45 oxide glasses and dense films.", "g_per_cm3": 3.23}, "thermal_conductivity": {"method": "Calculated by the harmonic theory of Allen and Feldman, in r²SCAN+rVV10 without spin, by our plane-wave PAW DFT code. That relaxed the cell's atoms again at its volume, to 0.003 eV/Å, and found its force constants by perturbation theory, at 500 eV and Γ. They were interpolated to 4×4×4 wavevectors, with the long-ranged forces of the Born charges. A mode's diffusivity sums its couplings to the others by the heat flux, and we gave that sum's delta function a Gaussian's standard deviation of 1.4 meV, which is four spacings of the lower half of the modes. The modes have Bose–Einstein statistics, and the structure is frozen at every temperature. Anharmonicity, the long free paths of sound waves, any electrons' heat and a film's interfaces are left out.", "known_error": "It usually reads low, and it failed its check on films. For about 55 bulk oxide glasses at room temperature, it gave a median 0.8 of the measured value, and 0.65 to 1.1 for eight in ten. About a quarter of those were measured as diffusivities, which we multiplied by our own heat capacities. For 19 oxide and nitride films the median was 0.8 too, but that range was 0.5 to 1.6, and it predicted the changes between one laboratory's films no better than assuming none. In–Zn and In–Ga–Zn oxides read 0.45 to 0.75, and no oxide of Hf or Zr could be checked. Other temperatures are nearly unchecked, and the cold values can be much lower still, as Si₃N₄'s was at 100 K.", "at_300_k_w_per_m_k": 0.7, "along_x_y_and_z_at_300_k_w_per_m_k": [0.655, 0.704, 0.74], "by_temperature_w_per_m_k": {"100 K": 0.362, "150 K": 0.491, "200 K": 0.582, "250 K": 0.649, "300 K": 0.7, "400 K": 0.77, "500 K": 0.815, "600 K": 0.844}}, "dielectric_response": {"method": "Perturbation theory in r²SCAN+rVV10 by our DFT code, on a shifted 2×2×2 mesh, with the ions' part from the harmonic modes at Γ. One soft mode can dominate that part in a cell.", "known_error": "These weren't themselves checked against measurements. In 356 oxide cells both constants were a median 2% above those of a method in VASP, whose static constant erred by about 25% against measured oxides. That one was 1.6 to 1.8 times too high for five of nine films with much La or Zr, and only 0.4 to 0.6 of the four highest measured constants, those of Nb₂O₅, SrTa₂O₆, LaLuO₃ and a bismuth borate.", "electronic_dielectric_constant": 2.59, "static_dielectric_constant": 8.24, "mean_born_charges_e": {"Al": 2.67, "La": 3.84, "O": -1.81, "Si": 3.21}}, "run_times": ["r²SCAN+rVV10 relaxation, perturbation theory with a field and Allen–Feldman sums in our DFT code (98 atoms): 458 s on 16 vCPUs (AMD EPYC)."]}